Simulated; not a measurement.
{"formula": "NbNi14In", "space_group": "P4/mmm", "property": "magnetic ground state among collinear orders", "method": {"name": "r²SCAN", "program": "dft", "known_error": "On metals of V to Ni other than oxides and halides in our tests, it told rightly whether a magnet has a net moment or is an antiferromagnet in 82 of 96, made strong magnets' net moments 14% too large on average, and gave moments to 13 of 22 that have no magnetic order. Its competing phases and elements may have used any of our builds. Put on one zero, their energies agreed within 0.13 meV per atom in nine of ten, but about one magnetic run in fifty ended in another state."}, "notes": ["The moments are spins alone, and a site's is that within a sphere whose radius is about 0.4 of its atom's shortest bond.", "A label such as Ni1 counts that element's sites, in the structure's order.", "Plain r²SCAN's moments in the antiferromagnetic metals that we tested were about right where the measured ones are large, but 1 to 2 μB too high where those are about 2 μB or less. Plain r²SCAN also gives moments, small or large, to many metals that have no magnetic order."], "caution": "Some of these results are doubtful; see the notes after them.", "structure": {"cell": {"a": 5.07, "c": 7.122}, "sites": [["Nb", "1a", 0, 0, 0], ["Ni", "1b", 0, 0, 0.5], ["Ni", "1d", 0.5, 0.5, 0.5], ["Ni", "2e", 0, 0.5, 0.5], ["Ni", "2f", 0, 0.5, 0], ["Ni", "8r", 0.247, 0.247, 0.2649], ["In", "1c", 0.5, 0.5, 0]], "relaxed_in": "r²SCAN", "starting_structure": "a calculated one from the Alexandria database"}, "values": {"magnetic_order": "antiferromagnetic", "kind_of_order_is_decided_in_this_method": false, "net_moment_μB_per_formula_unit": 0.0, "site_moments_μB": {"Ni1": [0.97, -0.97], "Ni2": [0.87, -0.87], "Ni3": [0.82, -0.82], "Ni5": [0.54, -0.54]}, "list_of_orders": [{"order": "the ground state's order (spins opposed in all of the Ni5–Ni5 pairs at 3.76 Å)", "energy_meV_per_magnetic_atom": -0.6}, {"order": "parallel spins", "energy_meV_per_magnetic_atom": 0}, {"order": "no moments", "energy_meV_per_magnetic_atom": 55}]}, "ground_state": {"method": "r²SCAN", "program": "dft", "energy_above_hull_meV_per_atom": 60}, "notes_on_the_results": {"notes": ["By their coarse meshes of k-points, the list's energies can be several meV off.", "The magnetic order is undecided, since the lowest states are too close to rank with confidence. One of them has a net moment of 6.6 μB per formula unit, and the values are for another. Spins are parallel out to 3.63 Å, and opposed in all of the Ni5–Ni5 pairs at 3.77 Å and in none at 4.18 Å. The spins form (001) layers 1.7 to 3.8 Å apart, three up and three down.", "This is the lowest state found from 11 collinear starts. The list's distances and energies, per magnetic atom, are from rougher runs with fewer k-points, on the structure relaxed from parallel spins. With the two compared states relaxed and with the full k-points, this state lies 0.5 meV per magnetic atom below parallel spins. The atoms that count as magnetic here are 6/7 of the Ni."]}}